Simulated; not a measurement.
{"formula": "Ba2CaWN4", "space_group": "Pbca", "property": "spin–orbit splittings at the band edges", "method": {"name": "r²SCAN with spin–orbit coupling", "program": "dft", "known_error": "In our tests on 11 semiconductors with no atom heavier than tellurium, r²SCAN's split-off energies were typically 5% under the measured ones (in Carrier and Wei, arXiv:cond-mat/0403409), while its gaps are usually too narrow, and its spin splittings have had only one test against measurement (Sakano et al., arXiv:1205.3005)."}, "notes": ["The bands, and so the gap, were made self-consistent with spin–orbit coupling, with no atom moved.", "The crystal has an inversion, which with time reversal keeps every level twofold, so no band's spins are split.", "Coordinates of k are in the reciprocal axes of the conventional cell.", "The remaining notes are on the crystal's structure and ground state.", "The gap in r²SCAN is typically 20 to 30% too narrow, by our tests."], "values": {"r²SCAN_gap_without_the_coupling_eV": 2.79, "r²SCAN_gap_with_the_coupling_eV": 2.79, "valence_top_at": "near k = (0, 0, 0.25)", "conduction_bottom_at": "Γ", "valence_spin_splitting_meV": 0, "valence_spin_splitting_coefficient_α_eV_Å": 0, "conduction_spin_splitting_meV": 0, "conduction_spin_splitting_coefficient_α_eV_Å": 0}, "structure": {"cell": {"a": 9.973, "b": 11.991, "c": 10.382}, "sites": [["Ba", "8c", 0.1188, 0.1439, 0.037], ["Ba", "8c", 0.1951, 0.617, 0.7383], ["Ca", "8c", 0.0351, 0.6041, 0.1163], ["W", "8c", 0.2177, 0.6223, 0.4062], ["N", "8c", 0.0879, 0.5316, 0.3278], ["N", "8c", 0.1317, 0.7267, 0.5127], ["N", "8c", 0.1688, 0.1963, 0.2916], ["N", "8c", 0.1716, 0.0319, 0.5076]], "relaxed_in": "r²SCAN", "starting_structure": "a guess, made by putting other elements into another crystal's structure, and relaxing or resizing it with learned potentials"}, "ground_state": {"method": "r²SCAN", "program": "dft", "energy_above_hull_meV_per_atom": 0, "magnetic_order": "none"}, "notes_on_the_results": {"notes": ["Without the coupling, neither edge is a threefold level that lies clear of the other bands, so no split-off energy is given."]}, "run_times": {"this_property": ["r²SCAN+SOC single point with band energies (64 atoms, 8 k-points, with a search for the band edges over many further k-points): 2.2 min on 16 vCPUs (Intel Xeon)."]}}